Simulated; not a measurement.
{"formula": "Cs4ThNp3Se8", "space_group": "R-3m", "property": "Bader charges", "method": {"name": "r²SCAN+rVV10, with Bader's analysis of the density", "program": "our DFT code", "known_error": "In our tests on over 100 crystals, our DFT code's and VASP's mean charges of an element differed by 0.01 e in the median, and by about 0.3 e at most, in perchlorates, where our DFT code's match a calculation with all the electrons."}, "notes": ["A Bader charge is not an oxidation state: in a salt it's usually smaller, and in an alloy it also counts how the atoms share the space.", "Our own script averages the atoms' charges, and gives any maximum of the density on a bond between two like atoms of a non-metal or metalloid to those atoms.", "Electrons between the atoms, as in an electride, count as an atom's unless the density has a maximum there.", "The values leave out spin–orbit coupling.", "The remaining notes are on the crystal's structure and ground state.", "A partly filled 5f shell has several states in r²SCAN, and a calculation can end in one that is up to 0.1 eV per atom above the lowest, with another gap and another ranking of the magnetic orders. In our tests, r²SCAN's volumes for metals with moments on uranium, plutonium or americium ran from 6% too small to 15% too large.", "The ground state's moments on neptunium are the spins alone, without the orbital moments that spin–orbit coupling brings. The real moments on neptunium, and their order, may be quite different, and in many such metals they vanish.", "r²SCAN+rVV10 can give a metal moments that are too large, or that the real one lacks, and can choose the wrong order."], "caution": "The crystal's structure or ground state is in some doubt; see the notes after the results.", "values": {"mean_charges_e": {"Cs": 0.75, "Th": 2.16, "Np": 1.75, "Se": -1.3}, "mean_basin_volumes_Å3": {"Cs": 37.8, "Th": 22.9, "Np": 22.9, "Se": 37.1}}, "structure": {"cell": {"a": 8.633, "c": 25.072}, "sites": [["Cs", "3a", 0, 0, 0], ["Cs", "9e", 0.5, 0, 0], ["Th", "3b", 0, 0, 0.5], ["Np", "9d", 0.5, 0, 0.5], ["Se", "6c", 0, 0, 0.2304], ["Se", "18h", 0.1648, 0.8352, 0.5641]], "relaxed_in": "r²SCAN+rVV10", "starting_structure": "a calculated one from the Alexandria database"}, "ground_state": {"method": "r²SCAN+rVV10", "program": "our DFT code", "energy_above_hull_meV_per_atom": 0, "magnetic_order": "ferromagnetic"}, "notes_on_the_results": {"notes": ["The remaining notes are on the crystal's structure and ground state.", "The ground state's Fermi level lies about 0.5 eV above a gap of about 0.6 eV, with 1 electron between them for every 16 atoms. DFT can miss strong correlation in the 5f bands of neptunium, so the real states at the Fermi level may be quite different.", "Spin–orbit coupling takes the ground state's density of states at the Fermi level from 0.34 to 0.41 per eV per atom."]}, "run_times": {"this_property": ["Our DFT code, r²SCAN+rVV10 single point with Bader charges, with its SCF unconverged (16 atoms, 8×8×8 k-mesh, spin-polarised): 10 min on 16 vCPUs (AMD EPYC).", "Our DFT code, r²SCAN+rVV10 single point with Bader charges (16 atoms, 8×8×8 k-mesh, spin-polarised): 18 min on 32 vCPUs (Intel Xeon).", "Together these used 12 vCPU-hours."]}}